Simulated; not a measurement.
{"formula": "MgH4C4O6", "space_group": "C2/c", "property": "dielectric response", "method": {"name": "r²SCAN perturbation theory, at 0 K", "program": "dft"}, "notes": ["Harmonic stretches of bonds to H lie several per cent above the real ones.", "Any group that turns in the real crystal, and would add to the static permittivity, is held here in one orientation.", "The indices and the reflectance, at normal incidence, hold well below the gap and above the vibrations, and the polarisability is by Clausius and Mossotti's relation. A single permittivity is a mean over directions, and the single index and the reflectance follow from the mean electronic permittivity. The principal indices are listed lowest first, and the birefringence is their spread.", "Tensors have x along a and y in the plane of a and b, and a Born tensor is that of the atom at its site's listed position, with a row for each direction of the field. An element's sites are numbered in the structure's order.", "The listed frequencies are harmonic, at Γ and transverse, with each degenerate set given once. Stability away from Γ wasn't calculated.", "The remaining notes are on the crystal's structure and ground state.", "The gap in r²SCAN is typically 20 to 30% too narrow, by our tests."], "values": {"static_permittivity": 4.09, "electronic_permittivity": 2.44, "ionic_permittivity": 1.65, "refractive_index": 1.56, "principal_refractive_indices": [1.493, 1.579, 1.612], "birefringence": 0.119, "reflectance_below_the_gap": 0.048, "electronic_polarisability_Å3_per_formula_unit": 11.0, "static_permittivity_tensor": [[3.72, 0, -0.15], [0, 4.18, 0], [-0.15, 0, 4.37]], "electronic_permittivity_tensor": [[2.24, 0, -0.06], [0, 2.49, 0], [-0.06, 0, 2.59]], "born_charges_e": [{"site": "Mg", "mean": 2.25, "tensor": [[2.21, 0, -0.16], [0, 2.55, 0], [-0.32, 0, 2.0]]}, {"site": "H1", "mean": 0.71, "tensor": [[0.6, 0.01, 0.4], [-0.05, 0.32, -0.11], [0.49, 0, 1.21]]}, {"site": "H2", "mean": 0.01, "tensor": [[0.04, -0.04, 0.02], [-0.05, 0.01, 0.08], [-0.02, 0.04, -0.01]]}, {"site": "C1", "mean": 0.39, "tensor": [[0.83, 0.46, 0.04], [0.28, 0.45, -0.15], [0.04, -0.2, -0.09]]}, {"site": "C2", "mean": 1.61, "tensor": [[0.47, 0.63, -0.53], [0.81, 2.27, -0.32], [-0.27, -0.26, 2.1]]}, {"site": "O1", "mean": -1.11, "tensor": [[-1.25, -0.44, -0.05], [-0.41, -0.9, -0.05], [-0.19, -0.08, -1.19]]}, {"site": "O2", "mean": -1.32, "tensor": [[-0.83, -0.54, -0.06], [-0.54, -2.19, -0.2], [-0.02, 0.08, -0.93]]}, {"site": "O3", "mean": -1.43, "tensor": [[-0.97, -0.4, 0.26], [-0.35, -1.23, 0.59], [0.12, 0.32, -2.08]]}], "infrared_active_frequencies_cm-1": [122, 128, 147, 172, 174, 186, 229, 242, 304, 317, 342, 350, 370, 371, 415, 472, 559, 562, 678, 710, 761, 765, 808, 817, 943, 950, 1080, 1082, 1232, 1234, 1277, 1289, 1375, 1413, 1451, 1459, 1655, 1655, 3073, 3074, 3220, 3256], "permittivity_that_each_adds": [0.02, 0.05, 0.05, 0.01, 0.21, 0.1, 0.09, 0.02, 0.01, 0.03, 0.15, 0.17, 0.21, 0.12, 0.0, 0.03, 0.02, 0.03, 0.02, 0.01, 0.01, 0.01, 0.01, 0.03, 0.0, 0.0, 0.02, 0.01, 0.0, 0.0, 0.02, 0.01, 0.07, 0.0, 0.0, 0.0, 0.02, 0.07, 0.0, 0.0, 0.05, 0.0], "other_optical_frequencies_cm-1": [85, 102, 134, 147, 169, 186, 197, 228, 231, 245, 300, 338, 379, 423, 451, 472, 479, 581, 584, 710, 728, 784, 797, 844, 866, 980, 986, 1022, 1024, 1100, 1108, 1292, 1296, 1335, 1336, 1395, 1423, 1480, 1480, 1663, 1667, 3058, 3058, 3220, 3256], "highest_polar_longitudinal_frequency_cm-1": 3311}, "structure": {"cell": {"a": 6.774, "b": 9.36, "c": 9.437, "beta": 108.1}, "sites": [["Mg", "4e", 0, 0.1434, 0.25], ["H", "8f", 0.0956, 0.1609, 0.5556], ["H", "8f", 0.0722, 0.3534, 0.9248], ["C", "8f", 0.1538, 0.283, 0.0166], ["C", "8f", 0.2271, 0.3695, 0.1608], ["O", "8f", 0.0215, 0.1733, 0.0372], ["O", "8f", 0.2123, 0.0061, 0.8457], ["O", "8f", 0.2242, 0.3047, 0.2782]], "relaxed_in": "r²SCAN", "starting_structure": "a measured one from the Crystallography Open Database"}, "ground_state": {"method": "r²SCAN", "program": "dft", "energy_above_hull_meV_per_atom": 137, "magnetic_order": "none"}, "notes_on_the_results": {"notes": ["Of the 1.65 that the ions add to the mean permittivity, 0.21 comes from the vibration at 370 cm⁻¹ (kinetic energy 41% Mg, 28% O and 25% C), 0.21 from that at 174 cm⁻¹ (85% O) and 0.17 from that at 350 cm⁻¹ (57% Mg, 28% O and 14% C). The polar vibrations' mean frequency, weighted by what each adds and taken over inverse squares, is 280 cm⁻¹. That leaves out those under 147 cm⁻¹, which together add only 0.06.", "The lowest optical vibration's kinetic energy is 68% O, 17% C and 14% Mg, and the highest one's 94% H.", "The structure's symmetry forbids piezoelectricity."], "on_the_method": {"known_error": "In our tests against measurements, in r²SCAN, electronic permittivities of main-group and closed-shell compounds were typically 4% too high (65 crystals), and static ones under 20 were 4% off (85, mostly measured at room temperature), but no tested crystal was molecular or hydrogen-bonded."}}, "run_times": {"this_property": ["r²SCAN DFPT Γ-point phonons, permittivity and Born charges with their ground state (30 atoms, 45 k-points, further k-points of its own for the field's response): 83 s on 16 vCPUs (Intel Xeon)."]}}